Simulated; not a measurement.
{"formula": "PaICl6", "space_group": "P-1", "property": "spin–orbit splittings at the band edges", "method": {"name": "r²SCAN with spin–orbit coupling", "program": "dft", "known_error": "In our tests on 11 semiconductors with no atom heavier than tellurium, r²SCAN's split-off energies were typically 5% under the measured ones (in Carrier and Wei, arXiv:cond-mat/0403409), while its gaps are usually too narrow, and its spin splittings have had only one test against measurement (Sakano et al., arXiv:1205.3005)."}, "notes": ["The bands, and so the gap, were made self-consistent with spin–orbit coupling, with no atom moved.", "The crystal has an inversion, which with time reversal keeps every level twofold, so no band's spins are split.", "Coordinates of k are in the reciprocal axes of the conventional cell.", "The remaining notes are on the crystal's structure and ground state.", "Few compounds of Pa have been made, so a missing competing phase is likelier than usual.", "Where empty 5f levels set the gap, that in r²SCAN+rVV10 can be far narrower than a hybrid functional's, and we haven't tested it against measurement.", "With spin–orbit coupling a gap in r²SCAN+rVV10 is usually too narrow, so it needn't be nearer the real one than the gap without."], "values": {"r²SCAN_gap_without_the_coupling_eV": 1.8, "r²SCAN_gap_with_the_coupling_eV": 1.56, "valence_top_at": "Γ", "conduction_bottom_at": "zone-boundary point k = (0.5, −0.5, 0)", "valence_spin_splitting_meV": 0, "valence_spin_splitting_coefficient_α_eV_Å": 0, "conduction_spin_splitting_meV": 0, "conduction_spin_splitting_coefficient_α_eV_Å": 0}, "structure": {"cell": {"a": 6.445, "b": 7.121, "c": 7.023, "alpha": 62.14, "beta": 63.75, "gamma": 78.93}, "sites": [["Pa", "1a", 0, 0, 0], ["I", "1e", 0.5, 0.5, 0], ["Cl", "2i", 0.2134, 0.3447, 0.6963], ["Cl", "2i", 0.2181, 0.9393, 0.2427], ["Cl", "2i", 0.3088, 0.7998, 0.7493]], "relaxed_in": "r²SCAN+rVV10", "starting_structure": "a calculated one from the Alexandria database"}, "ground_state": {"method": "r²SCAN+rVV10", "program": "dft", "energy_above_hull_meV_per_atom": 32, "magnetic_order": "none"}, "notes_on_the_results": {"notes": ["Without the coupling, neither edge is a threefold level that lies clear of the other bands, so no split-off energy is given."]}, "run_times": {"this_property": ["r²SCAN single point (8 atoms, 48 k-points): 7 s on 4 vCPUs (AMD EPYC).", "r²SCAN single point (8 atoms, 180 k-points): 10 s on 16 vCPUs (Intel Xeon).", "r²SCAN single point with band energies (8 atoms, 48 k-points, bands at 143 k-points): 8 s on 16 vCPUs (Intel Xeon).", "r²SCAN single point with band energies (8 atoms, 48 k-points, bands at 29 k-points): 7 s on 4 vCPUs (AMD EPYC).", "r²SCAN+SOC single point with band energies (8 atoms, 48 k-points, with a search for the band edges over many further k-points): 8 s on 16 vCPUs (AMD EPYC).", "Together these used 7.9 vCPU-minutes."]}}